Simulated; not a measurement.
{"formula": "IrAs3", "space_group": "Im-3", "property": "point defect", "of": {"defect": "As vacancy"}, "method": {"name": "DD-RSH-CAM supercell at one k-point, with the atoms held where r²SCAN left them after a search in PBEsol, and corrected for its size", "program": "VASP 6.6.1, with our DFT code for the band gap and the permittivities, our DFT code for the step to the valence-band top, and pydefect 0.10.1 for the correction", "known_error": "This sort of defect wasn't checked systematically, but donors' levels deeper than 0.1 eV were 0.4 eV from measured ones on average, and anion vacancies' 0.2 eV. Any check of this hybrid's levels against measurement, here or in the notes, used r²SCAN's step from the supercell's highest filled level to the valence-band top. None was repeated with the hybrid's own step, which is used here. That step is calculated in our DFT code, and is taken to be the same in VASP."}, "notes": ["Those differ slightly, which adds to the error of any difference between the runs, and can by itself fail a check.", "Charges from +3 to −3 were calculated, in a supercell of 64 atoms whose images lie 12.0 Å apart. There, at one mean-value k-point, away from Γ, VASP relaxed 23 defect structures with PBEsol, and then, with r²SCAN, the best at each charge that the defect held. A relaxation stops, often at its first step in the second functional, once it is predicted to gain under 4 meV more in the first or 8 meV in the second, and that gain is counted. One that runs out of steps may have up to 50 meV left. The size correction (after Kumagai and Oba) uses a static permittivity of 18.9, from our DFT code's perturbation theory with r²SCAN. That functional gives this crystal a direct gap of only 0.39 eV, so the permittivity is a rough one, from a coarse k-mesh that avoids the points of high symmetry.", "Each charge's spin was chosen at a k-point that splits degenerate levels, and in PBEsol unless another came close there, so a higher one may be the true one."], "caution": "Some of these results are doubtful; see the notes after them.", "values": {"host_band_gap_eV": 0.51, "stable_charges": null, "transition_levels": [{"charges": "0/-1", "above_valence_band_eV": null, "below_conduction_band_eV": null}, {"charges": "-1/-2", "above_valence_band_eV": 0.05, "below_conduction_band_eV": 0.46}, {"charges": "-2/-3", "above_valence_band_eV": null, "below_conduction_band_eV": null}]}, "structure": {"cell": {"a": 8.514}, "sites": [["Ir", "8c", 0.25, 0.25, 0.25], ["As", "24g", 0, 0.1451, 0.3479]], "relaxed_in": "r²SCAN", "starting_structure": "a measured one from the Crystallography Open Database"}, "ground_state": {"method": "r²SCAN", "program": "our DFT code", "energy_above_hull_meV_per_atom": 0, "magnetic_order": "none"}, "notes_on_the_results": {"notes": ["VASP then ran DD-RSH-CAM on four of the defect's structures and on the perfect cell, with the atoms held. Those are the states that were stable in r²SCAN or might become so, and the hybrid hasn't tested any other charge. The valence-band top is the perfect cell's highest level, moved by DD-RSH-CAM's own step from its k-point to the true top, and the gap of 0.5 eV is DD-RSH-CAM's by our DFT code. These values leave out spin–orbit coupling, which widens the ground state's gap by 0.03 eV. The step from the perfect cell's highest filled level to the valence-band top is 1.10 eV, by two DD-RSH-CAM runs in our DFT code on r²SCAN's structures: the perfect supercell at its one k-point, and the crystal's own cell on a k-mesh. Having only one k-point shifts that level, usually downwards through the exact exchange, and counting the step from it cancels that error. DD-RSH-CAM's share of exact exchange falls from 100% at short range to 6% at long range, which is the inverse of the crystal's electronic permittivity, and is half way between at 0.4 Å. Where a band edge is made of d levels whose shell isn't full, DD-RSH-CAM's gap can be far too wide: by 1 to 3 eV in the monoxides from MnO to NiO (Liu et al., 2020, J. Phys.: Condens. Matter 32, 015502). In our tests it is 0.7 eV too wide in TiO₂, whose shell is empty, and in LiCoO₂, whose cobalt has no moment, it is 6.5 eV where HSE06 gives 4.2.", "A carrier is widely spread in the hybrid. In so small a cell its exchange with itself and the size correction then make its level too deep, so that isn't settled.", "As the Fermi level rises through the gap, the defect's charge seems to go from 0 to −1, then −2, then −3. (0/−1) isn't settled: at a charge of 0, a further hole may well be held like the one before it, but this method can't show by how much. (−1/−2) lies 0.05 eV above the valence-band top and 0.46 eV below the conduction-band bottom. (−2/−3) isn't settled, and came out 0.34 eV above the valence-band top and 0.17 eV below the conduction-band bottom. It isn't known whether the defect can turn positive.", "Counting from the valence-band top, the study from r²SCAN's energies, in HSE06's gap of 0.8 eV, has (0/−1) not settled; (−1/−2) at 0.18 eV. That puts (−1/−2) 0.57 eV below HSE06's conduction-band bottom.", "At a charge of −1, with two unpaired electrons and 52% of the atoms' spin on one Ir and one As, its 2 nearest Ir (at first 2.45 Å away) move about 0.05 Å outwards, and its 2 nearest As (at first 2.47 to 2.59 Å away) move by up to 0.3 Å outwards and 0.3 Å inwards. At a charge of −2, with one unpaired electron and 46% of the atoms' spin on one Ir, its 2 nearest Ir (at first 2.45 Å away) move about 0.05 Å outwards, and its 2 nearest As (at first 2.47 to 2.59 Å away) move by 0.1 to 0.3 Å inwards. At a charge of −3, with two unpaired electrons and 51% of the atoms' spin on two Ir, its 2 nearest Ir (at first 2.45 Å away) move about 0.1 Å outwards, and its 2 nearest As (at first 2.47 to 2.59 Å away) move by 0.1 to 0.3 Å inwards.", "At a charge of −3 a carrier has a wide orbital, which in so small a cell gains up to 0.11 eV too much by exchange with itself, so it may be bound that much less.", "That near the conduction-band bottom, and at so high a charge, (−2/−3) may not lie in the gap at all, given the error of the correction for the cell's size.", "These further numbers aren't settled. By DD-RSH-CAM's own states, at 0, −1, −2 and −3, (0/−1) lies 0.19 eV inside the valence band.", "The remaining notes are on the crystal's structure and ground state.", "In r²SCAN, a gap as narrow as this crystal's is often half the real one, or less."]}, "run_times": {"this_property": ["Our DFT code, r²SCAN DFPT permittivity and Born charges with their ground state (16 atoms, 5×5×5 k-mesh, 9×9×9 k-mesh for the density and further k-points of its own for the field's response): 80 s on 16 vCPUs (AMD EPYC).", "Our DFT code, RPA@r²SCAN dielectric matrix at one q-point with its ground state (16 atoms, 2 k-points, 1,287 empty bands, 150 eV screening cutoff): 42 s on 16 vCPUs (AMD EPYC).", "Our DFT code, DD-RSH-CAM single point (16 atoms, 4×4×4 k-mesh): 76 s on 16 vCPUs (AMD EPYC).", "Our DFT code, r²SCAN single point (16 atoms, 3×3×3 k-mesh): 6 s on 4 vCPUs (AMD EPYC).", "Our DFT code, HSE06 single point (16 atoms, 4×4×4 k-mesh): 39 s on 16 vCPUs (AMD EPYC).", "Our DFT code, r²SCAN single point with band energies (16 atoms, 4×4×4 k-mesh, bands at 4 k-points): 13 s on 4 vCPUs (AMD EPYC).", "Our DFT code, r²SCAN DFPT permittivity and Born charges with their ground state (16 atoms, 3×3×3 k-mesh): 4.1 min on 16 vCPUs (AMD EPYC).", "Our DFT code, r²SCAN DFPT Γ-point phonons with their ground state (16 atoms, 3×3×3 k-mesh): 8.6 min on 16 vCPUs (AMD EPYC).", "pydefect, finite-size charge corrections, 32 runs: 2 to 3 s each on 4 vCPUs (Intel Xeon), summing to 69 s.", "Our DFT code, DD-RSH-CAM single point of the perfect supercell for the step to the valence-band top (64 atoms, 1 k-point): 43 s on 16 vCPUs (Intel Xeon).", "Our DFT code, DD-RSH-CAM single point with band edges for the step to the valence-band top (16 atoms, 64 k-points): 40 s on 16 vCPUs (Intel Xeon).", "Its runs, timed or not, include those on the perfect crystal, and the semilocal search for the defect's structures."]}}